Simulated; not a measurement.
{"formula": "BaO", "space_group": "Fm-3m", "property": "a first look at the phonon spectrum and its stability", "method": {"name": "harmonic phonons in a learned potential, starting from the crystal as relaxed in r²SCAN", "program": "the learned potential PET-OMAD", "settings": {"potential": "PET-OMAD"}, "run_in": "PET-OMAD", "by_quantity": ["standard entropy: PET-OMAD, harmonic, on a structure that the potential relaxed and DFT didn't, at 298 K", "heat capacity: PET-OMAD, harmonic, at constant volume, on a structure that the potential relaxed and DFT didn't, at 298 K", "highest phonon at Γ without LO–TO splitting: PET-OMAD, harmonic, on a structure that the potential relaxed and DFT didn't"], "in_general": "The potential, and not DFT, relaxes the crystal. Force constants come from moving each atom in a supercell. A potential has no electric fields or spins, so the LO–TO splitting is missing. In PET-MAD, 14 of 217 non-magnetic crystals known at room temperature have imaginary modes, and nine in ten of the stable ones' entropies lie within 8% of measured ones (CRC Handbook; Robie and Hemingway, 1995). The potential gives the forces, and no DFT is run. Our own scripts relax the crystal, and find the force constants and frequencies at the calculated wavevectors. phonopy interpolates, and the scripts sum over its modes."}, "notes": ["Dispersion: every mode's frequency in cm⁻¹ along three lines from Γ, in the reciprocal axes of the conventional cell, up to the wave that doubles the primitive cell. A point with * is interpolated."], "structure": {"cell": {"a": 5.544}, "sites": [["Ba", "4a", 0, 0, 0], ["O", "4b", 0.5, 0.5, 0.5]], "relaxed_in": "r²SCAN", "starting_structure": "a measured one from the Crystallography Open Database"}, "values": {"has_no_imaginary_phonon_by_a_learned_potential": true, "lowest_optical_phonon_at_Γ_(negative_if_imaginary)_by_a_learned_potential_in_cm⁻¹": 87, "highest_phonon_at_Γ_without_the_LO_shift_by_a_learned_potential_in_cm⁻¹": 87, "lowest_phonon_among_the_waves_that_double_the_cell_(negative_if_imaginary)_by_a_learned_potential_in_cm⁻¹": 55, "most_imaginary_phonon_(negative_or_0_if_there_is_none)_by_a_learned_potential_in_cm⁻¹": 0, "top_of_the_phonon_spectrum_by_a_learned_potential_in_cm⁻¹": 387, "mean_phonon_frequency_by_a_learned_potential_in_cm⁻¹": 151, "ratio_of_the_lowest_phonon_gap's_upper_edge_to_its_lower_(1_if_there_is_no_gap)_by_a_learned_potential": 1, "zero-point_energy_by_a_learned_potential_in_meV_per_atom": 28.1, "vibrational_entropy_at_298_K_by_a_learned_potential_in_J/(K·mol_of_atoms)": 37.6, "harmonic_heat_capacity_at_298_K_by_a_learned_potential_in_J/(K·mol_of_atoms)": 23.6}, "notes_on_the_results": {"notes": ["Harmonic phonons in the learned potential PET-OMAD, which learned PBEsol, from moving each atom in a supercell at least 19 Å across. The potential itself relaxed the crystal, to 20.91 Å³ per atom, and every value here is for that structure, which DFT didn't relax. The potential has no electric fields, so a polar insulator's LO–TO splitting is missing, and the top of its spectrum may be too low.", "Stability: no mode is imaginary at the wavevectors that were calculated, and the interpolation finds none between them, though it can miss a weak instability to a uniform strain.", "At Γ the optical modes are at 87 (×3) cm⁻¹. The whole spectrum's top is 387 cm⁻¹.", "On the zone's boundary, where a wave doubles the cell, the lowest mode at each point is 55 cm⁻¹ at L and 75 cm⁻¹ at X. The softest has 100% of its kinetic energy on Ba, and moves the atoms mostly across the wavevector. Ba moves furthest.", "The spectrum has no gap wider than 6 cm⁻¹.", "The mean frequency is 151 cm⁻¹. By element it is 88 for Ba and 214 for O. At 298 K the root-mean-square displacement along one axis is 0.102 Å for Ba and 0.122 Å for O.", "The zero-point energy is 28.1 meV per atom, and the vibrational free energy, with it, is −35 meV per atom at 298 K, −182 at 600 K and −436 at 1000 K. At 298 K the entropy is 37.6 and the heat capacity at constant volume 23.6 J/(K·mol of atoms), which is 95% of 3R. These leave out anharmonicity, thermal expansion and any part of the electrons or spins.", "Along (ζ, 0, 0), ζ = 0: 0 (×3), 87 (×3); ζ = 1/4*: 39 (×2), 61, 123 (×2), 297; ζ = 1/2: 57 (×2), 106, 122 (×2), 323; ζ = 3/4*: 71 (×2), 112 (×2), 119, 240; ζ = 1: 75 (×2), 110 (×2), 112, 166.", "Along (ζ, ζ, 0), ζ = 0: as above; ζ = 1/4: 35, 47, 87, 119, 158, 370; ζ = 1/2: 54, 85, 126, 155, 208, 340; ζ = 3/4: 71, 107, 109, 164, 169, 248; ζ = 1: 75 (×2), 110 (×2), 112, 166.", "Along (ζ, ζ, ζ), ζ = 0: as above; ζ = 1/8*: 31 (×2), 56, 124 (×2), 283; ζ = 1/4*: 45 (×2), 100, 174 (×2), 384; ζ = 3/8*: 52 (×2), 139, 206 (×2), 372; ζ = 1/2: 55 (×2), 150, 218 (×2), 371."]}, "run_times": {"this_calculation": ["The learned potential PET-OMAD, relaxation, and finite-displacement phonons in a supercell (256 atoms, 12 displacements): 13 s on 4 vCPUs (AMD EPYC).", "phonopy, phonon spectrum and thermal properties from given force constants (2 atoms): 2 s on 4 vCPUs (AMD EPYC).", "phonopy, phonon dispersion from given force constants (2 atoms): 2 s on 4 vCPUs (AMD EPYC).", "Together these used 68 vCPU-seconds."]}}